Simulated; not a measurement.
{"formula": "BaCa2S3", "space_group": "P-3m1", "property": "effective masses", "method": {"name": "r²SCAN+rVV10 without spin–orbit coupling or phonons, as the bare bands' conductivity masses, averaged over each edge's carriers at 300 K", "program": "The DFT code and BoltzTraP2 26.3.1", "known_error": "In our tests against HSE06 with spin–orbit coupling, r²SCAN's mean masses were 8% off for the electrons of 12 semiconductors and 13% off for the holes of nine, which were mostly too light."}, "notes": ["A carrier's mass is the harmonic mean over directions.", "The distance to the next band is the least at one k-point, among the states within 0.1 eV of the edge.", "The remaining notes are on the crystal's structure and ground state.", "The gap in r²SCAN+rVV10 is typically 20 to 30% too narrow, by our tests."], "structure": {"cell": {"a": 4.168, "c": 10.311}, "sites": [["Ba", "1a", 0, 0, 0], ["Ca", "2d", "1/3", "2/3", 0.3456], ["S", "1b", 0, 0, 0.5], ["S", "2d", "1/3", "2/3", 0.8081]], "relaxed_in": "r²SCAN+rVV10", "starting_structure": "a calculated one from the Open Quantum Materials Database"}, "values": {"electron_mass_mₑ": 0.45, "electron_masses_by_direction_mₑ": {"in the ab plane": 0.43, "along c": 0.48}, "electron_density_of_states_mass_mₑ": 1.1, "effective_density_of_conduction_states_at_300_K_per_cm3": 2.9e+19, "conduction_bottom_at": "M", "distance_to_the_next_conduction_band_eV": 1.72, "hole_mass_mₑ": 0.85, "hole_masses_by_direction_mₑ": {"in the ab plane": 0.98, "along c": 0.68}, "hole_density_of_states_mass_mₑ": 0.84, "effective_density_of_valence_states_at_300_K_per_cm3": 1.9e+19, "valence_top_at": "Γ", "distance_to_the_next_valence_band_eV": 0.03}, "ground_state": {"method": "r²SCAN+rVV10", "program": "dft", "energy_above_hull_meV_per_atom": 46, "magnetic_order": "none"}, "run_times": {"this_property": ["r²SCAN+rVV10 single point with band energies, 2 runs (6 atoms, 72 k-points): 6 s (bands at 28 k-points) and 9 s (bands at 50 k-points) on 4 vCPUs (AMD EPYC).", "r²SCAN+rVV10 single point with band energies, 4 runs (6 atoms, 72 k-points): from 6 s (bands at 204 k-points) to 7 s (bands at 320 k-points) on 16 vCPUs (AMD EPYC), summing to 25 s.", "BoltzTraP2, band interpolation and Boltzmann transport (6 atoms, 5 bands, 492 irreducible k-points): 37 s on 4 vCPUs (AMD EPYC).", "Together these used 10 vCPU-minutes."]}}